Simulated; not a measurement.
{"molecule": "RhCl(CO)", "what": "How carbonylchlororhodium ionises, takes up an electron and breaks into ions, in the gas", "formula": "CClORh", "ligands": {"CO": "carbonyl"}, "about": "Each species is calculated as one molecule in vacuum, in its lowest form found. Molecules are chosen to fill series, and some have never been made.", "series": ["The ions of MCl(CO), in the gas", "The ions of Rh(CO)X, in the gas", "The ions of RhCl(CO)ₙ, in the gas", "Ions by the loss of Cl from MCl(CO), in the gas", "Ions by the loss of X from Rh(CO)X, in the gas", "Ions by the loss of Cl from RhCl(CO)ₙ, in the gas", "Ions by the loss of CO from MCl(CO), in the gas", "Ions by the loss of CO from Rh(CO)X, in the gas", "Ions by the loss of CO from RhCl(CO)ₙ, in the gas"], "method": {"program": "PySCF 2.15.1, with density fitting. Our own code converges most of its orbitals, by direct minimisation, moves the atoms, and does some of its sums in a faster order.", "structures": "Relaxed in ωB97X-D3(BJ) and def2-TZVP (def2-SVP on C and H past 12 atoms), with core potentials beyond Kr, and with diffuse s and p functions for an anion. Differences of its forces gave the harmonic vibrations. Hirshfeld's charges and spins rest on spherical, spin-restricted Hartree–Fock atoms in their ground configurations, with fractional fillings.", "search": "A neutral's shapes, conformers and spins were searched with the learned potential OrbMol-v2, and then with DFT. Each ion was relaxed in its likely spins, first in def2-SVP, from the neutral's structure, from forms that the potential proposed and, with up to 8 atoms, from stretched and bent ones. It's the lowest form that any start reached, even if its bonds changed. Other isomers weren't searched for, and may lie lower.", "energies": "Differences of single points on those structures, with all electrons and scalar relativity (X2C), in x2c-TZVPPall with diffuse s, p and d functions (on H, x2c-TZVPall with a diffuse s). Each electronic state is the lowest found in ωB97X-D3(BJ), and the other methods start from it. Open shells are unrestricted, and so is a singlet where that was found to lower it. The main method is ωB97M-V, whose VV10 term is added after convergence, and B2GP-PLYP is a double hybrid. Each species has the spin that is lowest in ωB97M-V, unless all three other functionals put another lower. PBE0, and r²SCAN more so, tend to spread a hole or an extra electron too widely, which makes such ions too stable. An anion counts only if it holds its electron, in ωB97M-V and at its own structure, since the energy of one that doesn't depends on the basis.", "CCSD(T)": "On BHandHLYP's determinant of the same state, in x2c-QZVPPall with diffuse s to f functions (on H, x2c-TZVPPall with diffuse s and p). The empty orbitals are cut to the natural ones with fillings over about 10⁻⁴, and MP2 adds the rest. The valence is correlated, with the outer core of groups 1 to 12 and the filled d shell of groups 13 and 14. It isn't extrapolated to a complete basis.", "shared_terms": "Every method's value includes the same spin–orbit shift, from two-component X2C with Boettger's screening, in a split-valence basis, with 30% exact and 70% non-collinear Slater exchange, whose spin part is scaled where a transition metal's spin would otherwise change. In tests that scaling itself lowered a state by up to 0.14 eV (2% of an ionisation energy), and which states had it isn't recorded. The shift can also miss much of a degenerate level's lowering, which matters most in small radicals of heavy metals. Adiabatic values and thresholds are for 0 K, with the same unscaled zero-point energies. Vertical ones have none. An affinity is positive where the anion lies below the neutral.", "neutrals_whose_search_was_refined_in_PBE0-D3(BJ)_in_dft": ["RhCl(CO)", "RhCl", "CO"]}, "checks_against_measurements": ["On 24 measured vertical ionisation energies of transition metals' compounds (d⁰ and d¹⁰ halides and oxides, metallocenes and two carbonyls), ωB97M-V is off by a mean of 0.22 eV (2.3%), which passes the limit of 5% that was set beforehand, as do its trends. It had no case like this one, so this counts as unchecked.", "On 23 measured adiabatic ionisation energies of transition metals' compounds (small oxides, carbonyls, Cp compounds and three monofluorides), ωB97M-V is off by a mean of 0.22 eV (2.9%), which passes the limit of 5% that was set beforehand, as do its trends. It had no case like this one, so this counts as unchecked.", "On 36 measured adiabatic electron affinities of transition metals' compounds (mostly oxides and carbonyls, with only two halides), ωB97M-V is off by a mean of 0.20 eV (9.8%), which passes the limit of 12% that was set beforehand, as do its trends. It had no case like this one, so this counts as unchecked.", "On 14 measured vertical detachment energies (two thirds of them of metal halides' closed-shell anions), ωB97M-V is off by a mean of 0.13 eV (2.7%), but that is too few to judge. It gave no value for 1 more. Its mean signed error is -2.0%, and its largest is 0.22 eV. Its differences between related molecules are 17% off, and 5 of the 5 that are clearly not zero have the right sign. The other methods' mean errors are PBE0-D3(BJ) 11.1% on 14, r²SCAN-D4 15.0% on 14, B2GP-PLYP-D3(BJ) 5.4% on 14, CCSD(T) 1.2% on 14.", "On 16 measured thresholds of dissociative ionisation (of halomethanes, three hydrides and three carbonyls), ωB97M-V is off by a mean of 0.25 eV (2.1%), which passes the limit of 3% that was set beforehand, as do its trends. It had no case like this one, so this counts as unchecked.", "Vertical affinities and the other thresholds have no check of their own."], "check_of_the_search": "120 of these molecules, of up to 25 atoms, were drawn at random and calculated again from other starts, with twice the search. Of 63 main-group ones, 59 kept their ionisation energies and adiabatic affinity within 0.05 eV (about 0.5% of an ionisation energy), and in 1 a value changed by over 0.2 eV or only one search found the ion. Of 57 with a transition metal, 54 kept their ionisation energies and adiabatic affinity within 0.05 eV (about 0.5% of an ionisation energy), and in none a value changed by over 0.2 eV or only one search found the ion.", "check_in_a_second_code": "Psi4 1.11 repeated ωB97M-V's single points for 56 small molecules drawn at random, from its own first guess and with no search for the electronic state. Of 99 adiabatic ionisation energies and affinities, 88 agree within 0.02 eV (about 0.2% of an ionisation energy, or 1% of an affinity), and 9 differ by over 0.1 eV. In 8 of those Psi4's total energies are the higher, as they would be if it stopped in a higher state. The median difference is 0.3 meV. ", "doubts": ["Some of these results are doubtful; see the notes after them."], "ionisation": {"vertical_ionisation_energy": {"eV": {"ωB97M-V": 9.68, "PBE0-D3(BJ)": 9.62, "r²SCAN-D4": 9.61, "B2GP-PLYP-D3(BJ)": 9.72, "CCSD(T)": 9.72}, "agreement": "They agree on its sign, and span 0.11 eV (1% of ωB97M-V's).", "of_which_eV": {"spin–orbit": -0.08}}, "adiabatic_ionisation_energy": {"eV": {"ωB97M-V": 9.11, "PBE0-D3(BJ)": 9.19, "r²SCAN-D4": 9.09, "B2GP-PLYP-D3(BJ)": 9.22, "CCSD(T)": 9.16}, "agreement": "They agree on its sign, and span 0.13 eV (1% of ωB97M-V's).", "of_which_eV": {"zero-point": 0.01, "spin–orbit": -0.01}}, "the_ion's_relaxation_from_the_neutral's_structure_in_ωB97M-V_eV": -0.65, "the_orbital_that_is_emptied_in_ωB97M-V": {"percent_on": {"Cl 3p": 66, "Rh 4d": 27}, "rms_radius_Å": 1.8, "without_that_electron_it_is_a": "quartet"}}, "attachment": {"vertical_electron_affinity": {"eV": {"ωB97M-V": 2.55, "PBE0-D3(BJ)": 2.49, "r²SCAN-D4": 2.56, "B2GP-PLYP-D3(BJ)": 2.86, "CCSD(T)": 2.72}, "agreement": "They agree on its sign, and span 0.37 eV (15% of ωB97M-V's).", "of_which_eV": {"spin–orbit": 0.01}}, "adiabatic_electron_affinity": {"eV": {"ωB97M-V": 2.71, "PBE0-D3(BJ)": 2.68, "r²SCAN-D4": 2.78, "B2GP-PLYP-D3(BJ)": 3.07, "CCSD(T)": 2.93}, "agreement": "They agree on its sign, and span 0.39 eV (14% of ωB97M-V's).", "of_which_eV": {"zero-point": 0.0, "spin–orbit": 0.01}}, "anion's_vertical_detachment_energy": {"eV": {"ωB97M-V": 2.92, "PBE0-D3(BJ)": 2.83, "r²SCAN-D4": 2.88, "B2GP-PLYP-D3(BJ)": 3.2, "CCSD(T)": 3.07}, "agreement": "They agree on its sign, and span 0.37 eV (13% of ωB97M-V's).", "of_which_eV": {"spin–orbit": 0.01}}, "the_ion's_relaxation_from_the_neutral's_structure_in_ωB97M-V_eV": -0.16, "the_extra_electron's_orbital_in_the_relaxed_anion_in_ωB97M-V": {"percent_on": {"Rh 4d": 53, "Rh 5s": 38}, "rms_radius_Å": 1.6, "without_that_electron_it_is_a": "triplet"}}, "breaking": {"a_threshold_is": "The least energy that an electron has to bring, for two parts at rest in their lowest forms. An ion can appear later than that, since no barrier or rate of breaking is calculated, and attachment happens only at the molecule's resonances, which aren't calculated either. A negative threshold means that the step gives out energy. To break a bond into neutrals or an ion pair, an electron usually has to excite the molecule first, which can take several eV more than the energy given. Only the breaks that are listed were calculated, and another, such as one within a ligand or the loss of H2 or HX, may need less.", "breaks": [{"parts": [{"species": "Rh(CO)", "name": "carbonylrhodium", "spins": {"Rh(CO)": "doublet", "Rh(CO)⁺": "triplet", "Rh(CO)⁻": "singlet"}, "in_ωB97M-V_eV": {"adiabatic ionisation energy": 7.68, "adiabatic electron affinity": 0.85}}, {"species": "Cl", "name": "chlorine atom", "spins": {"Cl": "doublet", "Cl⁺": "triplet", "Cl⁻": "singlet"}, "in_ωB97M-V_eV": {"adiabatic ionisation energy": 12.99, "adiabatic electron affinity": 3.59}}], "thresholds": [{"bond dissociation energy at 0 K": "RhCl(CO) → Rh(CO) + Cl", "eV": {"ωB97M-V": 3.28, "PBE0-D3(BJ)": 3.4, "r²SCAN-D4": 3.53, "B2GP-PLYP-D3(BJ)": 3.15, "CCSD(T)": 3.28}, "agreement": "They agree on its sign, and span 0.38 eV (12% of ωB97M-V's).", "of_which_eV": {"zero-point": -0.04, "spin–orbit": -0.04}}, {"dissociative ionisation": "e⁻ + RhCl(CO) → Rh(CO)⁺ + Cl + 2 e⁻", "eV": {"ωB97M-V": 10.97, "PBE0-D3(BJ)": 11.2, "r²SCAN-D4": 11.48, "B2GP-PLYP-D3(BJ)": 11.12, "CCSD(T)": 11.14}, "agreement": "They agree on its sign, and span 0.51 eV (5% of ωB97M-V's).", "of_which_eV": {"zero-point": -0.04, "spin–orbit": -0.03}, "dissociation_energy_of_RhCl(CO)⁺_into_these_in_ωB97M-V_eV": 1.86}, {"dissociative ionisation": "e⁻ + RhCl(CO) → Rh(CO) + Cl⁺ + 2 e⁻", "eV": {"ωB97M-V": 16.27, "PBE0-D3(BJ)": 16.37, "r²SCAN-D4": 16.56, "B2GP-PLYP-D3(BJ)": 16.04, "CCSD(T)": 16.18}, "agreement": "They agree on its sign, and span 0.52 eV (3% of ωB97M-V's).", "of_which_eV": {"zero-point": -0.04, "spin–orbit": -0.02}, "dissociation_energy_of_RhCl(CO)⁺_into_these_in_ωB97M-V_eV": 7.16}, {"dissociative attachment": "e⁻ + RhCl(CO) → Rh(CO)⁻ + Cl", "eV": {"ωB97M-V": 2.43, "PBE0-D3(BJ)": 2.23, "r²SCAN-D4": 2.12, "B2GP-PLYP-D3(BJ)": 1.57, "CCSD(T)": 1.82}, "agreement": "They agree on its sign, and span 0.86 eV (35% of ωB97M-V's).", "of_which_eV": {"zero-point": -0.04, "spin–orbit": 0.04}, "dissociation_energy_of_RhCl(CO)⁻_into_these_in_ωB97M-V_eV": 5.14}, {"dissociative attachment": "e⁻ + RhCl(CO) → Rh(CO) + Cl⁻", "eV": {"ωB97M-V": -0.3, "PBE0-D3(BJ)": -0.12, "r²SCAN-D4": -0.04, "B2GP-PLYP-D3(BJ)": -0.36, "CCSD(T)": -0.25}, "agreement": "They leave its sign open, as one is within 0.05 eV of zero, and span 0.32 eV (107% of ωB97M-V's).", "of_which_eV": {"zero-point": -0.04, "spin–orbit": 0.0}, "dissociation_energy_of_RhCl(CO)⁻_into_these_in_ωB97M-V_eV": 2.41}, {"ion pair": "e⁻ + RhCl(CO) → Rh(CO)⁺ + Cl⁻ + e⁻", "eV": {"ωB97M-V": 7.38, "PBE0-D3(BJ)": 7.68, "r²SCAN-D4": 7.91, "B2GP-PLYP-D3(BJ)": 7.62, "CCSD(T)": 7.62}, "agreement": "They agree on its sign, and span 0.53 eV (7% of ωB97M-V's).", "of_which_eV": {"zero-point": -0.04, "spin–orbit": 0.01}}]}, {"parts": [{"species": "RhCl", "name": "rhodium monochloride", "spins": {"RhCl": "triplet", "RhCl⁺": "quartet", "RhCl⁻": "doublet"}, "in_ωB97M-V_eV": {"adiabatic ionisation energy": 9.02, "adiabatic electron affinity": 1.52}}, {"species": "CO", "name": "carbon monoxide", "spins": {"CO": "singlet", "CO⁺": "doublet"}, "in_ωB97M-V_eV": {"adiabatic ionisation energy": 14.21}, "notes": ["No form of CO⁻ was found that holds its electron and lies less than 1 eV above CO, in ωB97X-D3(BJ) and without zero-point energy."]}], "thresholds": [{"bond dissociation energy at 0 K": "RhCl(CO) → RhCl + CO", "eV": {"ωB97M-V": 1.7, "PBE0-D3(BJ)": 2.08, "r²SCAN-D4": 2.37, "B2GP-PLYP-D3(BJ)": 2.02, "CCSD(T)": 1.95}, "agreement": "They agree on its sign, and span 0.67 eV (39% of ωB97M-V's).", "of_which_eV": {"zero-point": -0.08, "spin–orbit": 0.0}}, {"dissociative ionisation": "e⁻ + RhCl(CO) → RhCl⁺ + CO + 2 e⁻", "eV": {"ωB97M-V": 10.72, "PBE0-D3(BJ)": 10.99, "r²SCAN-D4": 11.15, "B2GP-PLYP-D3(BJ)": 11.07, "CCSD(T)": 10.9}, "agreement": "They agree on its sign, and span 0.43 eV (4% of ωB97M-V's).", "of_which_eV": {"zero-point": -0.08, "spin–orbit": -0.04}, "dissociation_energy_of_RhCl(CO)⁺_into_these_in_ωB97M-V_eV": 1.61}, {"dissociative ionisation": "e⁻ + RhCl(CO) → RhCl + CO⁺ + 2 e⁻", "eV": {"ωB97M-V": 15.92, "PBE0-D3(BJ)": 16.06, "r²SCAN-D4": 16.21, "B2GP-PLYP-D3(BJ)": 16.05, "CCSD(T)": 15.95}, "agreement": "They agree on its sign, and span 0.29 eV (2% of ωB97M-V's).", "of_which_eV": {"zero-point": -0.08, "spin–orbit": 0.0}, "dissociation_energy_of_RhCl(CO)⁺_into_these_in_ωB97M-V_eV": 6.81}, {"dissociative attachment": "e⁻ + RhCl(CO) → RhCl⁻ + CO", "eV": {"ωB97M-V": 0.19, "PBE0-D3(BJ)": 0.58, "r²SCAN-D4": 0.73, "B2GP-PLYP-D3(BJ)": 0.61, "CCSD(T)": 0.37}, "agreement": "They agree on its sign, and span 0.54 eV (284% of ωB97M-V's).", "of_which_eV": {"zero-point": -0.09, "spin–orbit": -0.08}, "dissociation_energy_of_RhCl(CO)⁻_into_these_in_ωB97M-V_eV": 2.9}, {"ion pair": "e⁻ + RhCl(CO) → RhCl⁻ + CO⁺ + e⁻", "eV": {"ωB97M-V": 14.4, "PBE0-D3(BJ)": 14.56, "r²SCAN-D4": 14.57, "B2GP-PLYP-D3(BJ)": 14.64, "CCSD(T)": 14.36}, "agreement": "They agree on its sign, and span 0.28 eV (2% of ωB97M-V's).", "of_which_eV": {"zero-point": -0.08, "spin–orbit": -0.08}}]}], "notes": ["In ωB97M-V the lowest dissociative ionisation here is e⁻ + RhCl(CO) → RhCl⁺ + CO + 2 e⁻, at 10.72 eV. It's the lowest in the other methods too.", "In ωB97M-V the lowest dissociative attachment here is e⁻ + RhCl(CO) → Rh(CO) + Cl⁻, at -0.30 eV. It's the lowest in the other methods too."]}, "structures": [{"species": "RhCl(CO)", "spin": "triplet", "⟨S²⟩_in_ωB97M-V": 2.01, "spins_relaxed": ["singlet", "triplet"], "electronic_energies_of_other_low_spins_over_this_one_eV": {"singlet": {"ωB97M-V": 0.13, "PBE0-D3(BJ)": 0.17, "r²SCAN-D4": 0.22, "B2GP-PLYP-D3(BJ)": 0.22, "note": "This is a mixture of spins (⟨S²⟩ is 0.73 in ωB97M-V), so the pure singlet's gap may differ much."}}, "in_ωB97X-D3(BJ)": {"parts": [{"part": "Rh", "count": 1, "Hirshfeld_charge_e": 0.42, "Hirshfeld_spin": 1.94}, {"part": "Cl", "count": 1, "distances_Å": {"Rh–Cl": 2.28}, "Hirshfeld_charge_e": -0.4, "Hirshfeld_spin": 0.04}, {"part": "CO", "count": 1, "distances_Å": {"Rh–C": 1.919}, "Hirshfeld_charge_e": -0.03, "Hirshfeld_spin": 0.02}], "angles_degrees": {"C–Rh–Cl": [180]}, "zero_point_energy_eV": 0.243, "harmonic_wavenumbers_cm⁻¹": "63 67 355 396 399 446 2191", "atoms_Å": "Rh 0.000 0.000 0.000; Cl 1.455 -1.387 1.075; C -1.223 1.166 -0.910; O -1.945 1.853 -1.448"}}, {"species": "RhCl(CO)⁺", "spin": "doublet", "⟨S²⟩_in_ωB97M-V": 0.76, "spins_relaxed": ["doublet", "quartet"], "electronic_energies_of_other_low_spins_over_this_one_eV": {"quartet": {"ωB97M-V": 0.33, "PBE0-D3(BJ)": 0.31, "r²SCAN-D4": 0.42, "B2GP-PLYP-D3(BJ)": 0.41}}, "starts_relaxed": {"by the learned potential": 32, "by DFT": 11}, "in_ωB97X-D3(BJ)": {"parts": [{"part": "Rh", "count": 1, "Hirshfeld_charge_e": 0.79, "Hirshfeld_spin": 1.0}, {"part": "Cl", "count": 1, "distances_Å": {"Rh–Cl": 2.172}, "Hirshfeld_charge_e": -0.04, "Hirshfeld_spin": -0.02}, {"part": "CO", "count": 1, "distances_Å": {"Rh–C": 1.886}, "Hirshfeld_charge_e": 0.24, "Hirshfeld_spin": 0.02}], "angles_degrees": {"C–Rh–Cl": [89]}, "zero_point_energy_eV": 0.253, "harmonic_wavenumbers_cm⁻¹": "100 368 407 438 448 2319", "atoms_Å": "Rh 0.000 0.000 0.000; Cl -0.475 -2.013 0.664; C -1.742 0.153 -0.707; O -2.783 0.200 -1.110"}}, {"species": "RhCl(CO)⁻", "spin": "doublet", "⟨S²⟩_in_ωB97M-V": 0.76, "spins_relaxed": ["doublet", "quartet"], "starts_relaxed": {"by the learned potential": 18, "by DFT": 6}, "in_ωB97X-D3(BJ)": {"parts": [{"part": "Rh", "count": 1, "Hirshfeld_charge_e": -0.1, "Hirshfeld_spin": 1.06}, {"part": "Cl", "count": 1, "distances_Å": {"Rh–Cl": 2.362}, "Hirshfeld_charge_e": -0.54, "Hirshfeld_spin": 0.01}, {"part": "CO", "count": 1, "distances_Å": {"Rh–C": 1.805}, "Hirshfeld_charge_e": -0.36, "Hirshfeld_spin": -0.06}], "angles_degrees": {"C–Rh–Cl": [179]}, "zero_point_energy_eV": 0.242, "harmonic_wavenumbers_cm⁻¹": "71 74 291 447 449 561 2009", "atoms_Å": "Rh 0.000 0.000 0.000; Cl 1.604 -1.246 1.206; C -1.230 0.959 -0.908; O -2.024 1.580 -1.487"}}], "notes_on_the_results": {"doubts": ["ωB97M-V is 0.61 eV from CCSD(T) for e⁻ + RhCl(CO) → Rh(CO)⁻ + Cl, so the main value is unsure.", "The singlet of RhCl(CO) lies too close to its triplet to be sure of its spin.", "In r²SCAN-D4, RhCl(CO)⁺ slid away from the electronic state that it started in.", "In ωB97M-V, RhCl⁻ is a mixture of spins (⟨S²⟩ is 1.00, against 0.75 for a pure doublet), and no energy is corrected for that."]}, "run_times": ["ωB97X-D3(BJ) relaxations of a neutral species, with its vibrations, and its single points in four functionals and with spin–orbit coupling, and its ions at that structure, its Hartree–Fock orbitals and its dipole in small fields, in PySCF, 5 runs (1 to 4 atoms): 20 to 1,213 s each on 4 vCPUs (AMD EPYC, Intel Xeon).", "CCSD(T) in a quadruple-zeta basis, in PySCF, 6 runs (4 atoms): 299 to 905 s each on 16 vCPUs (AMD EPYC, Intel Xeon).", "search over the ions' shapes, conformers and spins, with the learned potential OrbMol-v2, 2 runs (3 to 4 atoms): 18 s each on 4 vCPUs (AMD EPYC).", "ωB97X-D3(BJ) relaxations of a cation, with its vibrations, and its single points in four functionals and with spin–orbit coupling, in PySCF, 5 runs (1 to 4 atoms): 14 to 684 s each on 4 vCPUs (AMD EPYC).", "ωB97X-D3(BJ) relaxations of an anion, with its vibrations, and its single points in four functionals and with spin–orbit coupling, in PySCF, 4 runs (1 to 4 atoms): 13 to 506 s each on 4 vCPUs (AMD EPYC).", "search over shapes, conformers and spins, with the learned potential OrbMol-v2 (3 atoms): 13 s on 4 vCPUs (AMD EPYC).", "CCSD(T) in a quadruple-zeta basis, in PySCF, 9 runs (2 to 3 atoms): 57 to 397 s each on 8 vCPUs (AMD EPYC, Intel Xeon).", "CCSD(T) in a quadruple-zeta basis, in PySCF, 5 runs (1 to 2 atoms): 6 to 11 s each on 4 vCPUs (AMD EPYC).", "ωB97X-D3(BJ) relaxations of an anion, in PySCF (2 atoms): 14 s on 4 vCPUs (AMD EPYC)."]}